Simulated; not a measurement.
{"formula": "Ba3Sr2Si2N6", "space_group": "C2/c", "property": "large polarons", "method": {"name": "r²SCAN, by Fröhlich's model and Feynman's solution of it, from the band masses, the Born charges and the vibrations at Γ", "program": "dft", "known_error": "In our tests on six simple semiconductors and halides, the electrons' coupling lay within 20% of the value that follows from measurements in five (listed by Devreese, arXiv:cond-mat/0004497) and was half of it in CuCl (whose measured phonon we took from memory), and holes, edges of d or f bands and compounds of Pb, Bi or Po weren't tested."}, "notes": ["Masses are in electron masses, at the polar phonons' energy from each band edge, and α is the Fröhlich coupling. The model leaves out short-range forces, which can trap a carrier whatever its α.", "Here k is in the reciprocal vectors of the cell that is given.", "The remaining notes are on the crystal's structure and ground state.", "The gap in r²SCAN is typically 20 to 30% too narrow, by our tests."], "values": {"electron_frohlich_coupling": 1.75, "electron_polaron_binding_meV": 79, "electron_polaron_mass_m_e": 0.76, "hole_frohlich_coupling": 3.66, "hole_polaron_binding_meV": 169, "hole_polaron_mass_m_e": 5.0, "mean_longitudinal_polar_phonon_meV": 44}, "structure": {"cell": {"a": 10.289, "b": 6.895, "c": 13.564, "beta": 100.5}, "sites": [["Ba", "4e", 0, 0.1032, 0.25], ["Ba", "8f", 0.0576, 0.2336, 0.9918], ["Sr", "8f", 0.1548, 0.4377, 0.7128], ["Si", "8f", 0.2235, 0.3561, 0.4241], ["N", "8f", 0.0683, 0.4482, 0.3744], ["N", "8f", 0.1601, 0.0841, 0.6509], ["N", "8f", 0.2168, 0.0943, 0.4447]], "relaxed_in": "r²SCAN", "starting_structure": "a guess, made by putting other elements into another crystal's structure, and relaxing or resizing it with learned potentials"}, "ground_state": {"method": "r²SCAN", "program": "dft", "energy_above_hull_meV_per_atom": 0, "magnetic_order": "none"}, "notes_on_the_results": {"notes": ["ε∞ is 5.47 and ε₀ is 18.9, and 1/ε∞ − 1/ε₀, as a mean over directions, is 0.130. The longitudinal polar modes that screen most lie between 18 and 102 meV. One mean stands for them only roughly.", "Electrons, at Γ: the conductivity mass is 0.54, and α uses ⟨√m⟩² = 0.53. Summed over the polar modes, α is 1.75, and with a mean phonon of 44 meV the length √(ħ/2mω) is 12.8 Å. The polaron is bound by 78.9 meV, and its mass is 0.76.", "Holes, at the zone-boundary point k = (1, 0, 0): the conductivity mass is 1.8, and α uses ⟨√m⟩² = 2.3. Summed over the polar modes, α is 3.66, and with a mean phonon of 44 meV the length √(ħ/2mω) is 6.2 Å. The polaron is bound by 169 meV, and its mass is 5.0. With the band's anisotropy, the coupling adds to the polaron's mass, to first order, as α = 4.68 would in a round band. By direction and band, the masses run from about 0.79 to 7.3 or more, so one mass stands for them only roughly. The band is no ellipsoid, and by a rough estimate its warping could change the polaron's mass by a tenth to a fifth. Another valley at a point near k = (0.05, 0, 0.32), 0.10 eV further from the gap, is left out.", "Each band within 0.12 eV of an edge is calculated out to 0.4 Å⁻¹ from it, and interpolated smoothly between the calculated directions. The conductivity mass is from the carriers' mean squared speed in those bands, by Boltzmann's weights. Their kT is set to two fifths of the phonons' energy, so that a parabolic band's current would be carried at that energy.", "For the coupling and the range of masses, a band is taken as a parabola in each direction, which understates α and the polaron's mass where it flattens further out. Where it doesn't reach the phonons' energy, the parabola is fitted where it comes nearest to that, and is rough. In the coupling, a split-off band counts by its Boltzmann factor at 300 K, or is left out if it's over 0.04 eV away and flat in some direction. A polaron's mass is the conductivity mass times the factor that Feynman's whole solution gives for the ellipsoid that best fits its band."]}, "run_times": {"this_property": ["r²SCAN DFPT Γ-point phonons, permittivity and Born charges with their ground state (26 atoms, 32 k-points, further k-points of its own for the field's response): 65 s on 16 vCPUs (AMD EPYC).", "r²SCAN single point with band energies, 4 runs (26 atoms, 24 k-points): from 8 s (bands at 11 k-points) to 46 s (bands at 105 k-points) on 16 vCPUs, summing to 1.8 min.", "Together these used 46 vCPU-minutes."]}}